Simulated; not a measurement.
{"formula": "Sc7Au2Te2", "space_group": "Imm2", "property": "Bader charges", "method": {"name": "r²SCAN, with Bader's analysis of the density", "program": "our DFT code", "known_error": "In our tests on over 100 crystals, our DFT code's and VASP's mean charges of an element differed by 0.01 e in the median, and by about 0.3 e at most, in perchlorates, where our DFT code's match a calculation with all the electrons."}, "notes": ["Sites are numbered by element in the order of the structure's list, and are given only where an element's atoms differ by 0.05 e or more.", "A Bader charge is not an oxidation state: in a salt it's usually smaller, and in an alloy it also counts how the atoms share the space.", "Our own script averages the atoms' charges, and gives any maximum of the density on a bond between two like atoms of a non-metal or metalloid to those atoms.", "Electrons between the atoms, as in an electride, count as an atom's unless the density has a maximum there.", "The values leave out spin–orbit coupling."], "values": {"mean_charges_e": {"Sc": 1.36, "Au": -3.02, "Te": -1.75}, "charges_of_unlike_sites_e": {"Sc1": 1.17, "Sc2": 1.4, "Sc3": 1.41, "Sc4": 1.37, "Te1": -1.67, "Te2": -1.82}, "mean_basin_volumes_Å3": {"Sc": 14.2, "Au": 39.3, "Te": 37.9}}, "structure": {"cell": {"a": 3.861, "b": 14.425, "c": 9.114}, "sites": [["Sc", "2a", 0, 0, 0], ["Sc", "4d", 0, 0.1274, 0.41], ["Sc", "4d", 0, 0.3161, 0.624], ["Sc", "4d", 0, 0.3583, 0.2628], ["Au", "4d", 0, 0.2366, 0.9299], ["Te", "2a", 0, 0, 0.661], ["Te", "2b", 0, 0.5, 0.7585]], "relaxed_in": "r²SCAN", "starting_structure": "a calculated one, made by putting other elements into a structure from the Materials Project or the Crystallography Open Database and relaxing it with the learned potential PET-OMat"}, "ground_state": {"method": "r²SCAN", "program": "our DFT code", "energy_above_hull_meV_per_atom": 27, "magnetic_order": "none"}, "run_times": {"this_property": ["Our DFT code, r²SCAN single point with Bader charges (11 atoms, 400 k-points): 23 s on 16 vCPUs (AMD EPYC)."]}}